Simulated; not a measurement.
{"formula": "Mn5Si2", "space_group": "P4_12_12", "property": "plasma frequency and Fermi velocity", "method": {"name": "r²SCAN", "program": "The DFT code and BoltzTraP2 26.3.1", "known_error": "In our tests on 28 metals, its plasma frequencies missed the measured ones by 13% in the median and were mostly too high, most of all in the magnets Fe and FeSn, at 1.7 and 2.6 times the measured."}, "notes": ["BoltzTraP2 interpolated the bands from 330 irreducible k-points. The sums over the Fermi surface are at 300 K, without spin–orbit coupling. The plasma frequency is Drude's, unscreened. All electrons are taken to have one mean free path λ, which isn't calculated. Correlations that make electrons heavier are left out.", "These are the figures of the magnetic order that is given, and can change much with that order.", "The remaining notes are on the crystal's structure and ground state.", "r²SCAN can give a metal moments that are too large, or that the real one lacks, and can choose the wrong order.", "r²SCAN's large moments on Mn made several metals' volumes over 5% too large in our tests."], "caution": "The crystal's structure or ground state is in some doubt; see the notes after the results.", "structure": {"cell": {"a": 8.961, "c": 8.917}, "sites": [["Mn", "4a", 0.05, 0.05, 0], ["Mn", "4a", 0.3569, 0.3569, 0], ["Mn", "8b", 0.0112, 0.6008, 0.829], ["Mn", "8b", 0.0468, 0.1256, 0.2873], ["Mn", "8b", 0.0783, 0.315, 0.8334], ["Mn", "8b", 0.1766, 0.7752, 0.601], ["Si", "8b", 0.029, 0.2306, 0.542], ["Si", "8b", 0.1069, 0.3076, 0.1066]], "relaxed_in": "r²SCAN", "starting_structure": "a measured one from the Crystallography Open Database"}, "values": {"plasma_frequency_eV": 0.89, "rms_fermi_velocity_1e5_m_per_s": 0.79, "resistivity_times_mean_free_path_1e-16_ohm_m2": 54.6, "lowest_plasma_frequency_eV": 0.74, "highest_plasma_frequency_eV": 1.13, "resistivity_times_mean_free_path_along_best_axis_1e-16_ohm_m2": 36.1, "resistivity_times_mean_free_path_along_worst_axis_1e-16_ohm_m2": 73.3, "spin_polarisation_of_current_percent": 9}, "ground_state": {"method": "r²SCAN", "program": "dft", "energy_above_hull_meV_per_atom": 74, "magnetic_order": "ferrimagnetic", "kind_of_order_is_decided_in_this_method": false}, "notes_on_the_results": {"notes": ["The plasma frequency is 0.74 eV in the ab plane and 1.13 along c, with a root mean square of 0.89.", "The resistivity times λ is 73.3 × 10⁻¹⁶ Ω m² in the ab plane and 36.1 along c, with a harmonic mean of 54.6.", "The mean plasma frequency is 0.66 eV for the majority spin and 0.60 eV for the minority spin, which add in squares. In these sums the two spins have 0.28 and 0.33 states per eV and atom, with root-mean-square velocities of 0.86 and 0.73 × 10⁵ m/s. With one relaxation time, the current's spin polarisation is 9%, in favour of the majority spin.", "The remaining notes are on the crystal's structure and ground state.", "The magnetic order is undecided, since the lowest states are too close to rank with confidence.", "A non-collinear magnetic order, of which none was calculated, is likely to be lower.", "In its magnetic order, a distortion shifts atoms by up to 0.06 Å, which is averaged out in the structure that is given."]}, "run_times": {"this_property": ["r²SCAN single point with band energies, 15 runs (56 atoms, 128 k-points, spin-polarised): from 3.5 min (bands at 22 k-points) to 11 min (bands at 134 k-points) on 16 vCPUs (AMD EPYC), summing to 1.7 h.", "BoltzTraP2, band interpolation and Boltzmann transport, 4 runs (56 atoms, 40 bands): from 3 s (22 irreducible k-points) to 4 s (330 irreducible k-points) on 4 vCPUs, summing to 14 s.", "Together these used 28 vCPU-hours."]}}